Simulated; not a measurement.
{"formula": "GaAlN2", "space_group": "P-4m2", "property": "surface energy and band edges", "of": {"face": "(1 1 2)", "termination": "GaAlN2, with GaAlN2 at 1.57 Å beneath it as cut"}, "method": {"name": "r²SCAN on a slab, with HSE06 for the band edges that are marked so", "program": "dft", "known_error": "In our tests on ten faces, ionisation energies were on average 0.4 eV off in HSE06 and 0.8 in r²SCAN, and up to 1.1 and 1.7 too low (MgO), and seven faces' affinities 0.3 and 0.4 eV off on average, and up to 0.9 and 1.2; the surface energy is untested."}, "notes": ["The band edges are the crystal's own, and leave out the face's states in the gap.", "The cut breaks 7.2 Al–N (1.89 Å) and 7.2 Ga–N (1.95 Å) bonds per nm², for the two new faces together.", "The slab is bare and stoichiometric. A learned potential (PET-OMat) chose its cut and starting positions, from which r²SCAN relaxed it, with its middle held. A reconstruction may have been missed.", "The remaining notes are on the crystal's structure and ground state.", "The gap in r²SCAN is typically 20 to 30% too narrow, by our tests."], "caution": "The crystal's structure or ground state is in some doubt; see the notes after the results.", "values": {"surface_energy_J_per_m2": 2.28, "ionisation_energy_eV": 6.19, "electron_affinity_eV": 2.83, "ionisation_energy_hse06_eV": 6.67, "electron_affinity_hse06_eV": 2.5, "gap_at_face_eV": 2.65, "filled_surface_states_above_valence_top_eV": 0.33, "empty_surface_states_below_conduction_bottom_eV": 0.39, "tensile_surface_stress_averaged_over_directions_N_per_m": -0.8, "outer_atoms_move_out_from_slab_middle_A": {"N": 0.0, "Ga": -0.19, "Al": -0.2}}, "structure": {"cell": {"a": 3.139, "c": 4.423}, "sites": [["Ga", "1a", 0, 0, 0], ["Al", "1c", 0.5, 0.5, 0.5], ["N", "2g", 0, 0.5, 0.2609]], "relaxed_in": "r²SCAN", "starting_structure": "a calculated one from the Open Quantum Materials Database", "slab": {"atoms": 44, "thickness_A": 17.2, "surface_cell": {"a": 4.44, "b": 6.27, "gamma": 90.0}}}, "ground_state": {"method": "r²SCAN", "program": "dft", "energy_above_hull_meV_per_atom": 16, "magnetic_order": "none"}, "notes_on_the_results": {"notes": ["The remaining notes are on the crystal's structure and ground state.", "Another structure of this formula, one from the Materials Project in space group P3m1, lies 8 meV per atom below the crystal."]}, "run_times": {"this_property": ["The learned potential PET-OMat, first guess at the structure, which DFT may not use (4 atoms): 10 s on 4 vCPUs (AMD EPYC).", "The learned potential PET-OMat, screening and relaxations of candidate slabs, 3 runs (at most 128 atoms): from 40 s (1 face) to 3.3 min (12 faces) on 16 vCPUs, summing to 4.7 min.", "r²SCAN single point, 12 runs: from 5 s (4 atoms, 280 k-points) to 50 s (48 atoms, 25 k-points, cell with vacuum) on 4 vCPUs (Intel Xeon), summing to 4.5 min.", "r²SCAN single point (44 atoms, 20 k-points, cell with vacuum): 22 s on 16 vCPUs (Intel Xeon).", "r²SCAN relaxation in a fixed cell, 6 runs (cell with vacuum): from 8 s (20 atoms, 24 k-points, 5 steps) to 24 s (44 atoms, 12 k-points, 5 steps) on 16 vCPUs, summing to 1.9 min.", "r²SCAN single point with band energies, 3 runs (cell with vacuum): from 32 s (48 atoms, 25 k-points, bands at 23 k-points) to 62 s (44 atoms, 20 k-points, bands at 26 k-points) on 16 vCPUs (Intel Xeon), summing to 2.3 min.", "r²SCAN single point with band energies, 2 runs (4 atoms, bands at 1 k-point): 4 s (108 k-points) and 5 s (245 k-points) on 4 vCPUs (Intel Xeon).", "HSE06 single point with band energies (4 atoms, 108 k-points, bands at 1 k-point): 5 s on 16 vCPUs (AMD EPYC).", "HSE06 single point, 3 runs (cell with vacuum): from 19 s (20 atoms, 12 k-points) to 54 s (28 atoms, 6 k-points) on 16 vCPUs (Intel Xeon), summing to 1.9 min.", "Together these used 3.3 vCPU-hours.", "These runs were for 3 cuts of its faces together."]}}